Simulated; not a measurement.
{"formula": "C9H16ClCuNO8", "space_group": "P-1", "property": "refractive index and optical absorption", "method": {"name": "r²SCAN+rVV10 by independent particles, moved to HSE06's gap, without excitons, local fields, phonons or spin–orbit coupling", "program": "dft", "known_error": "We have no test on magnets, and in our tests on 54 other crystals with direct gaps over 1.2 eV, it missed the refractive index measured below the gap by 3% on average."}, "notes": ["The onsets share the error of HSE06's gap. In our tests on nine magnetic oxides of copper, HSE06's gap was always wider than the measured one, by 1.4 eV on average.", "Coordinates of k are in the reciprocal axes of the conventional cell.", "The remaining notes are on the crystal's structure and ground state.", "r²SCAN binds monovalent Cu in oxides too weakly against divalent Cu and the metal, by about 0.1 eV for each Cu atom in our test against measurement. So it makes Cu₂O unstable against CuO and Cu, though the real one is stable.", "Without a U, the gap in r²SCAN+rVV10 of a compound with moments on an open d shell can be several times too narrow.", "r²SCAN+rVV10 can choose the wrong magnetic order, or give one to a crystal that really has none."], "caution": "Some of these results are doubtful; see the notes after them.", "structure": {"cell": {"a": 8.832, "b": 8.728, "c": 10.114, "alpha": 79.34, "beta": 80.23, "gamma": 63.29}, "sites": [["N", "2i", 0.212, 0.079, 0.2837], ["H", "2i", 0.0059, 0.303, 0.3401], ["H", "2i", 0.0409, 0.214, 0.5845], ["H", "2i", 0.1271, 0.1161, 0.8249], ["H", "2i", 0.1392, 0.4039, 0.1558], ["H", "2i", 0.1515, 0.848, 0.1329], ["H", "2i", 0.1735, 0.3527, -0.009], ["H", "2i", 0.2124, 0.3492, 0.7269], ["H", "2i", 0.2333, 0.4537, 0.5848], ["H", "2i", 0.2598, 0.6562, 0.1966], ["H", "2i", 0.278, 0.0361, 0.0829], ["H", "2i", 0.2793, 0.9256, 0.6571], ["H", "2i", 0.3131, 0.0669, 0.8372], ["H", "2i", 0.3253, 0.547, 0.7289], ["H", "2i", 0.4191, 0.8528, 0.2375], ["H", "2i", 0.4719, 0.7439, 0.4803], ["H", "2i", 0.496, 0.576, 0.7169], ["Cu", "2i", 0.3246, 0.6612, 0.9429], ["C", "2i", 0.0074, 0.1612, 0.1188], ["C", "2i", 0.1061, 0.1807, 0.3772], ["C", "2i", 0.1279, 0.1286, 0.5125], ["C", "2i", 0.1846, 0.1409, 0.1387], ["C", "2i", 0.2144, 0.301, 0.0921], ["C", "2i", 0.2601, 0.9704, 0.5515], ["C", "2i", 0.3414, 0.9252, 0.3192], ["C", "2i", 0.3676, 0.8678, 0.4534], ["C", "2i", 0.4006, 0.2594, 0.0882], ["O", "2i", 0.0211, 0.9696, 0.8475], ["O", "2i", 0.0957, 0.6921, 0.9302], ["O", "2i", 0.2052, 0.1673, 0.8206], ["O", "2i", 0.2252, 0.4535, 0.6824], ["O", "2i", 0.2622, 0.7454, 0.1208], ["O", "2i", 0.3754, 0.6191, 0.7539], ["O", "2i", 0.4389, 0.3871, 0.0495], ["O", "2i", 0.4934, 0.8901, 0.8794], ["Cl", "2i", 0.2545, 0.492, 0.3686]], "relaxed_in": "r²SCAN+rVV10", "starting_structure": "a measured one from the Crystallography Open Database"}, "values": {"refractive_index_at_long_wavelengths": 1.59, "electronic_permittivity": 2.54, "refractive_index_at_589_nm": 1.61, "refractive_index_at_589_nm_by_polarisation": {"at 32° from a": 1.55, "at 32° from c": 1.61, "at 58° from b": 1.68}, "birefringence_at_long_wavelengths": 0.124, "birefringence_at_589_nm": 0.131, "abbe_number": 47, "onset_of_direct_absorption_at_1_per_μm_eV": 4.28, "onset_above_band_gap_eV": 0.03, "onset_of_direct_absorption_at_10_per_μm_eV": 6.14, "direct_absorption_at_589_nm_per_μm": 0, "efficiency_of_an_ideal_solar_cell_0.5_μm_thick_by_direct_absorption_percent": 0.0}, "ground_state": {"method": "r²SCAN+rVV10", "program": "dft", "energy_above_hull_meV_per_atom": 144, "magnetic_order": "ferromagnetic", "kind_of_order_is_decided_in_this_method": false}, "notes_on_the_results": {"notes": ["Every transition is moved up by 2.41 eV, which makes the least direct gap 4.28 eV, as in HSE06. The band gap in HSE06 is 4.25 eV, and without a phonon or the flip of a spin nothing is absorbed between the two.", "The transition across r²SCAN+rVV10's least direct gap, at the zone-boundary point k = (0.5, 0.5, 0.5), is weak: its Kane energy 2|p|²/m is 0.06 eV, as a mean over polarisations. That is summed over the 2 transitions within about 0.03 eV of the lowest. The first transition at that point whose mean Kane energy is 1 eV or more lies 1.86 eV higher.", "Some polarisation reaches 1 per μm at 4.28 eV, but from 4.77 to 5.09 eV none does, and only at 5.55 eV do they all. The first polarisation lies at 32° from a and the last at 29° from b, 73° apart. In between, the strongest absorption falls back to 0.00 per μm, at 4.90 eV.", "Up to 11 eV, the mean ε₂, smoothed by 0.1 eV, has peaks of 0.79 at 6.3 eV, 1.7 at 7.1 eV, 2.1 at 8.1 eV and 1.6 at 8.9 eV.", "The shift exceeds the gap that it corrects, so the strength of the absorption near the edge is uncertain. Where that absorption is strong, the index is uncertain too, even at long wavelengths. In a magnet one shift for all transitions is crude, and those within an ion's own shell, which colour many such crystals, are missing. Local fields would lower the index and the absorption most for light polarised perpendicular to its chains.", "A weaker band lies below the main absorption, and the onset at 1 per μm may be either's.", "The remaining notes are on the crystal's structure and ground state.", "Its volume ends 5% smaller than in the measured structure from which it began. The calculation leaves out thermal and zero-point expansion.", "The magnetic order is undecided, since the lowest states are too close to rank with confidence."]}, "run_times": {"this_property": ["HSE06 single point with band energies (72 atoms, 12 k-points, bands at 6 k-points, spin-polarised): 65 s on 32 vCPUs (AMD EPYC).", "r²SCAN+rVV10 single point with independent-particle optics (72 atoms, 64 k-points, 301 bands, k·p interpolation between the k-points, spin-polarised): 3.7 min on 16 vCPUs (AMD EPYC).", "r²SCAN+rVV10 single point with independent-particle optics (72 atoms, 64 k-points, 1 k-point for the optics, 92 empty bands, spin-polarised): 3.0 min on 16 vCPUs (AMD EPYC).", "Together these used 2.4 vCPU-hours."]}}